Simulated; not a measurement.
{"material": "amorphous B₅₉N₄₁ at 3.486 g/cm³", "family": "covalent amorphous films", "design": {"base": "B", "second": "N", "second_percent": 41, "third": null, "third_percent": 0, "fourth": null, "fourth_percent": 0, "packing": 103}, "nominal_atomic_percent": {"B": 59.0, "N": 41.0}, "method": "One cell of this glass, which learned potentials quenched from the melt and DFT then relaxed. One cell's values scatter about the glass's. Springs hindered gas molecules from forming while it was hot, and where there is Si they also hinder any O from bonding to C or H. The density is an input. So fast a quench leaves far more dangling bonds than a real film has, and the composition may really crystallise or unmix. VASP then calculated the cells in r²SCAN+rVV10 at one k-point, without spin. A cell counts as relaxed if no force is over 0.15 eV/Å. A learned potential proposes how the ions follow a strain or a field, and directions in which it slides are pinned. That can leave one cell's modulus a fifth too high. The moduli are Voigt's averages, an upper bound. Neighbours are counted within 0.4 Å of the sum of their covalent radii but not across four-membered rings, and their means are over the atoms other than hydrogen. The mean bond length averages each kind of bond's median, and leaves out bonds to hydrogen. The formation energy is from the elements' crystals and molecules, whose runs had their own cutoff and k-meshes, with no correction. The electrons' responses are plain r²SCAN's. The spectrum is of independent electrons on a finer mesh, with the empty bands raised by HSE06's shift. The index is at 633 nm, from ε∞ in a finite field, with that spectrum's dispersion. A defect's absorption can pull a cell's index below √ε∞.", "check_against_measurements": {"summary": "Against measurements on deposited films, at their measured densities, this method's mean error, and its root-mean-square error in a change, were: Young's modulus 15% high and 31% (9 cases, and 4 with no value); index 31% high and 76% (10 cases, and 7 with no value); dielectric constant κ 4% low and 23% (13 cases, and 1 with no value). Over amorphous materials of all sorts, they were 1% high and 2% for 50 bond lengths, and 1% high and 13% for 53 coordination numbers. The index did no better than predicting no change. No formation energy or thermal conductivity was compared.", "properties": {"Young's modulus": {"bar": "missed, with an error in a change of 31%, against a bar of 22% and 143% for predicting no change", "least_change_taken_as_resolved": "37%"}, "dielectric constant κ": {"bar": "missed, with an error in a change of 23%, against a bar of 15% and 40% for predicting no change", "least_change_taken_as_resolved": "27%"}, "mean bond length": {"bar": "missed, with an error in a change of 2.7% among films, against a bar of 2% and 22% for predicting no change", "least_change_taken_as_resolved": "4%"}, "mean coordination number": {"bar": "missed, with an error in a change of 13% (15% among films), against a bar of 10% and 69% for predicting no change", "least_change_taken_as_resolved": "17%"}}, "failed": {"refractive index": "an error in a change of 76%, against a bar of 3.5% and 18% for predicting no change"}}, "atoms_in_the_cell": {"B": 59, "N": 41}, "density_g_per_cm3": 3.486, "youngs_modulus_gpa": 701.992, "mean_coordination": 4.32, "mean_bond_length_angstrom": 1.574, "formation_energy_ev_per_atom": -0.475, "pressure_gpa": 47.873, "static_dielectric_constant": 11.65, "refractive_index": 2.423, "bulk_modulus_gpa": 439.422, "shear_modulus_gpa": 284.497, "electronic_dielectric_constant": 6.77, "hse06_gap_between_levels_at_gamma_ev": 1.492, "failures": [], "structure_from_the_learned_potential": {"cubic_cell_side_angstrom": 8.327, "positions_angstrom": {"B": [[4.863, 3.861, 3.012], [3.383, 3.949, 0.622], [5.575, 6.735, 6.403], [1.031, 7.212, 4.691], [4.392, 6.955, 0.382], [1.954, 2.0, 0.405], [1.875, 6.027, 0.039], [0.346, 4.331, 4.226], [2.856, 8.251, 3.278], [2.164, 7.571, 0.99], [3.077, 2.369, 2.532], [1.93, 6.875, 6.94], [1.686, 5.195, 5.905], [3.309, 6.083, 2.413], [1.201, 1.555, 4.011], [0.425, 7.844, 1.014], [7.961, 4.288, 6.526], [5.477, 0.449, 7.937], [1.285, 3.912, 1.855], [4.935, 1.187, 3.472], [7.98, 2.662, 8.265], [6.757, 2.201, 3.109], [6.686, 0.647, 3.919], [3.031, 0.587, 7.448], [4.342, 0.624, 5.886], [3.393, 2.738, 4.953], [1.266, 6.266, 2.639], [2.522, 0.547, 5.702], [4.22, 2.636, 7.422], [6.344, 6.517, 3.24], [1.666, 2.643, 6.704], [5.175, 2.964, 1.546], [0.393, 0.648, 7.234], [2.68, 4.659, 3.694], [8.282, 2.558, 3.755], [5.155, 4.194, 5.894], [6.519, 2.145, 6.603], [7.335, 1.929, 5.08], [6.997, 6.396, 1.588], [8.186, 6.816, 3.45], [5.453, 5.324, 2.091], [1.481, 0.899, 1.503], [4.585, 0.479, 1.588], [7.229, 0.036, 5.369], [3.764, 5.089, 6.994], [5.163, 5.378, 3.813], [6.18, 4.301, 4.684], [6.683, 7.544, 0.42], [5.746, 2.6, 5.072], [8.293, 0.008, 4.128], [3.472, 6.751, 5.014], [8.09, 1.087, 3.009], [7.99, 6.688, 6.879], [5.418, 7.703, 3.912], [7.45, 3.939, 1.704], [7.155, 6.058, 4.679], [0.658, 4.903, 8.136], [7.178, 1.604, 0.934], [6.424, 4.75, 7.925]], "N": [[6.619, 2.676, 1.741], [5.319, 5.266, 6.886], [4.747, 7.525, 5.352], [2.057, 5.08, 2.372], [6.542, 5.0, 1.178], [1.157, 4.103, 6.799], [7.605, 1.1, 6.296], [0.257, 3.847, 0.763], [2.899, 2.039, 7.574], [6.035, 0.533, 0.911], [2.17, 1.212, 2.885], [8.317, 0.858, 1.627], [4.524, 1.706, 4.824], [1.79, 0.036, 6.899], [4.424, 1.837, 2.146], [2.438, 3.084, 1.383], [3.037, 5.075, 8.249], [6.926, 6.977, 5.85], [0.121, 3.833, 2.915], [2.987, 6.025, 6.193], [4.653, 3.375, 0.264], [2.383, 7.204, 2.405], [4.354, 8.225, 3.016], [2.454, 7.801, 4.641], [7.555, 4.687, 5.105], [7.031, 3.352, 7.306], [5.476, 7.344, 7.748], [4.437, 6.147, 1.508], [3.542, 8.171, 0.442], [1.628, 4.587, 4.633], [3.725, 5.799, 3.892], [8.045, 7.802, 7.999], [0.1, 6.683, 1.912], [5.98, 3.22, 3.764], [7.706, 5.413, 7.487], [3.459, 3.411, 3.585], [0.841, 6.487, 5.978], [5.184, 1.454, 7.003], [0.79, 1.983, 7.721], [3.877, 3.626, 6.177], [2.054, 1.955, 5.301]]}}, "structure_relaxed_by_dft": {"cubic_cell_side_angstrom": 8.327, "positions_angstrom": {"B": [[4.844, 3.859, 3.037], [3.403, 3.889, 0.621], [5.563, 6.75, 6.419], [1.003, 7.223, 4.702], [4.433, 6.97, 0.406], [1.966, 2.009, 0.397], [1.882, 5.826, 0.069], [0.357, 4.396, 4.205], [2.85, 8.247, 3.266], [2.211, 7.704, 0.952], [3.073, 2.362, 2.541], [1.905, 6.915, 6.959], [1.68, 5.183, 5.912], [3.331, 6.114, 2.428], [1.175, 1.54, 4.028], [0.426, 7.867, 0.983], [7.947, 4.294, 6.514], [5.539, 0.468, 7.939], [1.276, 3.897, 1.853], [4.896, 1.166, 3.475], [7.949, 2.653, 8.253], [6.775, 2.194, 3.157], [6.655, 0.659, 3.939], [3.058, 0.594, 7.392], [4.378, 0.628, 5.896], [3.37, 2.734, 4.946], [1.268, 6.26, 2.604], [2.477, 0.538, 5.687], [4.253, 2.623, 7.424], [6.366, 6.532, 3.234], [1.669, 2.638, 6.699], [5.183, 2.981, 1.567], [0.377, 0.673, 7.235], [2.693, 4.666, 3.689], [8.29, 2.56, 3.737], [5.146, 4.222, 5.878], [6.534, 2.127, 6.583], [7.323, 1.911, 5.049], [6.995, 6.395, 1.6], [8.18, 6.827, 3.391], [5.417, 5.252, 2.078], [1.487, 0.936, 1.516], [4.635, 0.489, 1.617], [7.254, 0.032, 5.358], [3.766, 5.087, 7.019], [5.198, 5.386, 3.823], [6.213, 4.303, 4.691], [6.685, 7.54, 0.443], [5.712, 2.613, 5.069], [8.297, 0.003, 4.09], [3.47, 6.76, 5.029], [8.113, 1.094, 2.985], [7.956, 6.686, 6.892], [5.451, 7.728, 3.924], [7.448, 3.943, 1.716], [7.071, 6.049, 4.688], [0.611, 4.854, 8.132], [7.155, 1.612, 0.934], [6.407, 4.733, 7.934]], "N": [[6.627, 2.674, 1.771], [5.306, 5.275, 6.887], [4.737, 7.534, 5.365], [2.06, 5.08, 2.343], [6.538, 4.995, 1.187], [1.142, 4.092, 6.781], [7.621, 1.089, 6.277], [0.241, 3.826, 0.77], [2.923, 2.034, 7.572], [6.033, 0.541, 0.936], [2.165, 1.213, 2.898], [0.011, 0.869, 1.607], [4.499, 1.701, 4.822], [1.789, 0.045, 6.903], [4.429, 1.839, 2.152], [2.438, 3.069, 1.391], [3.055, 5.017, 8.262], [6.908, 6.987, 5.851], [0.122, 3.847, 2.929], [2.975, 6.042, 6.246], [4.685, 3.358, 0.255], [2.38, 7.212, 2.34], [4.341, 8.216, 3.017], [2.438, 7.789, 4.634], [7.571, 4.694, 5.102], [7.026, 3.342, 7.273], [5.492, 7.356, 7.768], [4.44, 6.146, 1.516], [3.536, 8.144, 0.383], [1.641, 4.611, 4.627], [3.734, 5.812, 3.902], [8.029, 7.819, 7.992], [0.131, 6.68, 1.844], [5.971, 3.228, 3.782], [7.684, 5.406, 7.491], [3.452, 3.411, 3.585], [0.833, 6.494, 6.021], [5.211, 1.441, 6.988], [0.788, 1.991, 7.722], [3.886, 3.621, 6.166], [2.038, 1.938, 5.299]]}}, "run_times": ["melt and quenches on learned NEPs in LAMMPS, and an anneal on PET-MAD-S 1.6, 6 runs (100 atoms): 6,268 to 6,627 s each on 4 vCPUs (AMD EPYC).", "r²SCAN+rVV10 relaxation in VASP, 3 runs (100 atoms): 311 to 751 s each on 16 vCPUs (AMD EPYC, Intel Xeon).", "r²SCAN response to a field in VASP, 3 runs (100 atoms): 293 to 571 s each on 16 vCPUs (AMD EPYC, Intel Xeon).", "r²SCAN+rVV10 force constants in VASP, 3 runs (100 atoms): 359 to 750 s each on 16 vCPUs (AMD EPYC, Intel Xeon).", "r²SCAN+rVV10 elastic constants in VASP, 3 runs (100 atoms): 509 to 728 s each on 16 vCPUs (AMD EPYC, Intel Xeon).", "HSE06 levels in VASP, 3 runs (100 atoms): 37 to 58 s each on 16 vCPUs (AMD EPYC, Intel Xeon).", "r²SCAN optical spectrum in VASP, 3 runs (100 atoms): 115 to 197 s each on 16 vCPUs (AMD EPYC, Intel Xeon)."]}